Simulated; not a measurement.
{"material": "amorphous Sb₄₁Se₅₉", "nominal_atomic_percent": {"Sb": 41.0, "Se": 59.0}, "how_its_cells_were_made": "A learned potential (a NEP) cooled 6 melts of about 100 atoms (starting temperature 1200 K) at 0.7 to 2.1 K/ps, under 0.3 GPa, and another, PET-MAD, annealed them. VASP, in r²SCAN+rVV10 without spin, then relaxed each glass's atoms and volume at 0 K. The melts were cooled under a load, which was chosen to bring six trial glasses near their measured densities. So fast a quench leaves more disorder than a real glass has, and the composition may really crystallise or unmix.", "remarks": ["Some of these results are doubtful; see the notes after them."], "cell": "Number 5 of 5. One cell's values scatter about the glass's.", "atoms_in_the_cell": {"Sb": 42, "Se": 60}, "structure": {"method": "A learned potential's quench, last relaxed in r²SCAN+rVV10 by our DFT code.", "cubic_cell_side_angstrom": 14.66, "positions_angstrom": {"Sb": [[11.54, 10.48, 0.05], [0.15, 9.53, 12.85], [5.31, 0.79, 11.56], [14.12, 14.49, 10.65], [12.4, 10.1, 9.96], [5.25, 5.44, 2.02], [0.37, 9.64, 7.2], [12.91, 2.46, 6.18], [6.78, 7.23, 11.34], [12.3, 13.76, 4.07], [6.15, 9.08, 1.95], [7.18, 4.69, 7.68], [14.14, 6.42, 1.49], [9.86, 11.46, 3.26], [5.02, 6.91, 6.06], [7.59, 3.97, 13.85], [1.38, 14.48, 6.51], [6.98, 12.53, 14.15], [9.12, 0.5, 1.64], [10.41, 7.33, 11.42], [11.01, 11.68, 6.77], [2.8, 11.81, 0.04], [6.98, 9.38, 8.33], [10.78, 13.6, 12.56], [1.31, 13.91, 3.61], [11.26, 4.8, 8.8], [8.8, 3.65, 3.8], [2.79, 9.68, 4.64], [13.97, 6.74, 5.13], [2.0, 6.89, 10.2], [2.05, 14.31, 11.92], [3.94, 2.98, 6.1], [14.59, 3.95, 12.74], [10.59, 7.91, 6.81], [13.05, 0.83, 0.55], [2.6, 1.36, 0.22], [8.08, 13.18, 9.45], [6.91, 12.66, 5.83], [8.79, 2.29, 10.82], [11.45, 3.88, 2.64], [1.48, 3.05, 9.3], [5.03, 14.65, 3.02]], "Se": [[10.5, 14.29, 10.09], [0.89, 2.49, 6.19], [1.02, 9.26, 9.71], [12.55, 8.26, 13.76], [12.9, 14.58, 6.55], [3.61, 12.46, 3.37], [9.85, 11.12, 12.75], [5.8, 11.82, 8.04], [13.49, 11.77, 8.31], [6.89, 4.08, 11.26], [2.1, 7.65, 6.09], [11.55, 6.03, 1.28], [0.11, 4.87, 3.52], [4.96, 7.75, 8.54], [2.38, 11.73, 12.06], [11.43, 5.81, 5.47], [6.88, 0.97, 9.43], [12.58, 2.58, 8.73], [13.64, 1.15, 3.11], [12.55, 7.83, 8.62], [3.85, 3.83, 8.58], [8.6, 6.93, 9.45], [5.83, 12.91, 11.8], [7.65, 6.51, 5.85], [9.68, 1.14, 4.11], [1.1, 13.86, 0.35], [7.76, 12.78, 2.56], [10.95, 2.48, 0.47], [3.94, 7.78, 1.62], [0.43, 3.05, 0.52], [8.78, 14.03, 7.04], [9.34, 3.28, 7.83], [3.09, 1.77, 2.76], [9.99, 10.58, 8.89], [5.1, 4.63, 14.18], [2.29, 3.55, 11.82], [5.15, 14.36, 0.38], [9.78, 9.4, 1.66], [11.89, 9.62, 5.36], [7.13, 2.93, 1.98], [2.35, 11.27, 6.7], [4.0, 0.39, 6.27], [13.25, 12.72, 12.35], [13.17, 1.87, 12.01], [6.52, 2.78, 6.02], [11.09, 4.8, 11.46], [6.86, 9.82, 10.86], [3.42, 0.07, 9.77], [11.19, 13.49, 1.24], [14.19, 11.98, 3.9], [0.14, 5.34, 9.23], [0.86, 10.11, 0.6], [13.94, 8.41, 3.13], [7.94, 1.32, 13.16], [8.59, 7.25, 13.25], [7.45, 6.79, 1.88], [5.74, 10.24, 14.18], [8.6, 10.62, 5.47], [1.49, 7.28, 12.75], [5.37, 9.27, 5.08]]}}, "density": {"method": "The volume that VASP's r²SCAN+rVV10 gave after the learned potential's quench.", "known_error": "It was about 4% under the measured density in 32 chalcogenide glasses and films.", "g_per_cm3": 5.19}, "thermal_conductivity": {"method": "Calculated by the harmonic theory of Allen and Feldman, in r²SCAN+rVV10 without spin, by our plane-wave PAW DFT code. That relaxed the cell's atoms again at its volume, to 0.003 eV/Å, and found its force constants by perturbation theory, at 300 eV and Γ. They were interpolated to 4×4×4 wavevectors, with the long-ranged forces of the Born charges. A mode's diffusivity sums its couplings to the others by the heat flux, and we gave that sum's delta function a Gaussian's standard deviation of 0.32 meV, which is four spacings of the lower half of the modes. The modes have Bose–Einstein statistics, and the structure is frozen at every temperature. Anharmonicity, the long free paths of sound waves, any electrons' heat and a film's interfaces are left out.", "known_error": "It usually reads low, and it failed its check on changes. For about 35 chalcogenide glasses and films at room temperature, it gave a median of about 0.75 of the measured value, and 0.6 to 1.15 for eight in ten. Most bulk selenides read about 0.7, as did Ge₂Sb₂Te₅, the best-measured film, while one laboratory's films and two Te-rich glasses mostly read high. It followed the changes among bulk Ge–Ga–Se glasses, but among like tellurides it did worse than assuming none. Other temperatures are unchecked, and many such glasses soften or crystallise below 600 K.", "at_300_k_w_per_m_k": 0.177, "along_x_y_and_z_at_300_k_w_per_m_k": [0.185, 0.173, 0.173], "by_temperature_w_per_m_k": {"100 K": 0.155, "150 K": 0.168, "200 K": 0.173, "250 K": 0.176, "300 K": 0.177, "400 K": 0.179, "500 K": 0.179, "600 K": 0.18}}, "dielectric_response": {"method": "Perturbation theory in r²SCAN+rVV10 by our DFT code, on one shifted k-point, with the ions' part from the harmonic modes at Γ. One soft mode can dominate that part in a cell.", "known_error": "These weren't checked against measurements, and defect levels in a quenched cell's gap can inflate them. In 99 chalcogenide cells the electronic constant was a median 6% above that of a method in VASP, and the static one 9%. In this cell, the program warned that the k-points may be too few for this response.", "electronic_dielectric_constant": 10.4, "static_dielectric_constant": 25.4, "mean_born_charges_e": {"Sb": 3.04, "Se": -2.13}}, "notes_on_the_results": {"remarks": ["1 of the 6 melts showed Bragg peaks at first, and ended amorphous only when cooled again, faster.", "1 of the 6 melts ended with crystallites or stacked layers, and is left out."]}, "run_times": ["r²SCAN+rVV10 relaxation, perturbation theory with a field and Allen–Feldman sums in our DFT code (102 atoms): 1,152 s on 16 vCPUs (AMD EPYC)."]}